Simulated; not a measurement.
{"formula": "HoMnO3", "space_group": "P6_3cm", "property": "the elastic constants, and the bulk, shear and Young's moduli", "method": {"name": "small strains, starting from the crystal as relaxed in PBEsol", "program": "our DFT code", "run_in": "PBEsol", "as_run": ["Our DFT code strained the relaxed crystal, in PBEsol."], "in_general": "The cell is strained slightly along each independent direction, its atoms are relaxed, and the elastic constants are read from the stresses, in the ground state's own method and magnetic order. The moduli are Hill's means for a dense polycrystal at 0 K. They say how a perfect crystal gives at first, and nothing of when it yields or breaks. Our DFT code, VASP or ABINIT gives the forces and stresses, and our own scripts fit the constants to them. Outside our DFT code they also relax the atoms, and they correct VASP's stress for its cutoff.", "caveats": ["Our PAW files hold the 4f electrons of Ho in the core, as those of a trivalent ion, so its 4f moments and levels are left out unless a method treats that shell by name."]}, "notes": ["Our DFT code strained the relaxed crystal, in PBEsol."], "values": {"bulk_modulus_in_GPa": 171, "shear_modulus_in_GPa": 75, "Young's_modulus_in_GPa": 197}, "structure": {"cell": {"a": 6.026, "c": 11.381}, "sites": [["Ho", "2a", 0, 0, 0], ["Ho", "4b", "1/3", "2/3", 0.0492], ["Mn", "6c", 0.3338, 0, 0.2783], ["O", "2a", 0, 0, 0.3009], ["O", "4b", "1/3", "2/3", 0.2586], ["O", "6c", 0.3034, 0, 0.1153], ["O", "6c", 0.362, 0, 0.4411]], "relaxed_in": "PBEsol", "starting_structure": "a measured one from the Crystallography Open Database"}, "notes_on_the_results": {"notes": ["Elastic constants in GPa (atoms relaxed under strains of about 1%, x along a and y in the plane of a and b, averaged over magnetic domains): C₁₁ = 230, C₁₂ = 114, C₁₃ = 135, C₃₃ = 345, C₄₄ = 95.0.", "A polycrystal, by Hill's mean: bulk modulus 171 GPa, shear modulus 75.4 GPa, Young's modulus 197 GPa, Poisson's ratio 0.31."]}, "run_times": {"this_calculation": ["Our DFT code, PBEsol relaxation in a fixed cell for the elastic constants, 9 runs (30 atoms, 147 k-points, spin-polarised): from 4.3 min (5 steps) to 29 min (10 steps) on 16 vCPUs, summing to 2.6 h."]}}